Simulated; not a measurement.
{"formula": "In2Rh2O7", "space_group": "Fd-3m", "property": "magnetic moments under pressure", "method": {"name": "r²SCAN, from cells of slightly less and more volume with the shape and atoms relaxed, at 0 K", "program": "dft", "known_error": "In our tests of r²SCAN on three strongly magnetic metals, the net moment's fall with pressure was within 12% of the measured one in two of them, but three times too small in YFe₂, and in 29 crystals whose d ln m/d ln V was 1 or more, another meta-GGA found no magnetic order in half, and typically differed by a factor of two in the rest."}, "notes": ["The remaining notes are on the crystal's structure and ground state.", "Without a U, r²SCAN can turn an insulating oxide or halide with moments into a metal.", "r²SCAN can give a metal moments that are too large, or that the real one lacks, and can choose the wrong order."], "caution": "The crystal's structure or ground state is in some doubt; see the notes after the results.", "structure": {"origin_choice": 2, "cell": {"a": 9.948}, "sites": [["In", "16c", 0, 0, 0], ["Rh", "16d", 0.5, 0.5, 0.5], ["O", "8a", 0.125, 0.125, 0.125], ["O", "48f", 0.4125, 0.125, 0.125]], "relaxed_in": "r²SCAN", "starting_structure": "a calculated one from the Alexandria database"}, "values": {"log_moment_slope_with_log_volume": 0.06, "hydrostatic_bulk_modulus_GPa": 215}, "ground_state": {"method": "r²SCAN", "program": "dft", "energy_above_hull_meV_per_atom": 41, "magnetic_order": "ferromagnetic"}, "notes_on_the_results": {"notes": ["With 2% less and more volume (steps of 0.02 in ln V), and the shape and atoms relaxed, in the same magnetic order, the pressure changes by +4.50 and −4.08 GPa, which is a bulk modulus of 215 GPa.", "The integral of the spin density's size, which is 0.19 μB per atom, changes by −0.11% when squeezed and by +0.12% when stretched, so d ln m/d ln V is 0.06. The net moment doesn't change.", "The remaining notes are on the crystal's structure and ground state.", "The Rh ions lie on a symmetry axis and, by a rough count from the net moment, may have their d level partly filled. Uniform strains that split it led to no clearly lower state, but no run started from a Jahn–Teller distortion that alternates from ion to ion. So r²SCAN could have missed a gap that needs such a distortion, or an order of the orbitals or charges.", "The ground state leaves out spin–orbit coupling, which is strong on Rh, and can change or remove the moments, and with them the order and any gap."]}, "run_times": {"this_property": ["r²SCAN relaxation in a fixed cell, 3 runs (22 atoms, 7×7×7 k-mesh, spin-polarised): from 14 s (1 step) to 26 s (3 steps) on 16 vCPUs (Intel Xeon), summing to 65 s."]}}